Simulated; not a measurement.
{"formula": "Ag5CuS3", "space_group": "C2/m", "property": "electric field gradients and quadrupole couplings", "method": {"name": "r²SCAN", "program": "dft", "known_error": "In our tests on 74 crystals, 83 quadrupole couplings of various elements lay typically 10% from the measured ones, and within 25% four times in five, though small ones can be far off."}, "notes": ["The gradients are for atoms at rest. Vzz is the tensor's principal value of largest size. A coupling is the size of eQVzz/h, for the isotope's tabulated quadrupole moment Q (Stone, IAEA, INDC(NDS)-0833, 2021). A site's number counts its element's sites in the structure's order.", "The remaining notes are on the crystal's structure and ground state.", "r²SCAN puts Cu's and Ag's filled d levels too high, so such a compound's gap is typically 0.6 to 1.1 eV too narrow, and can close."], "caution": "Some of these results are doubtful; see the notes after them.", "values": {"sites": {"Ag1": {"Vzz_1e21_V_per_m2": 10.2, "asymmetry": 0.47}, "Ag2": {"Vzz_1e21_V_per_m2": -14.1, "asymmetry": 0.69}, "Ag3": {"Vzz_1e21_V_per_m2": -11.8, "asymmetry": 0.67}, "Ag4": {"Vzz_1e21_V_per_m2": 12.7, "asymmetry": 0.31}, "Cu": {"Vzz_1e21_V_per_m2": 7.65, "asymmetry": 0.03, "Vzz_axis": "along b", "isotope": "63Cu", "quadrupole_coupling_size_MHz": 40.7, "highest_NQR_line_MHz": 20.4}, "S1": {"Vzz_1e21_V_per_m2": -8.92, "asymmetry": 0.16, "isotope": "33S", "quadrupole_coupling_size_MHz": 15.0, "highest_NQR_line_MHz": 7.52}, "S2": {"Vzz_1e21_V_per_m2": 6.76, "asymmetry": 0.97, "isotope": "33S", "quadrupole_coupling_size_MHz": 11.3, "highest_NQR_line_MHz": 6.51}, "S3": {"Vzz_1e21_V_per_m2": 3.2, "asymmetry": 0.02, "isotope": "33S", "quadrupole_coupling_size_MHz": 5.37, "highest_NQR_line_MHz": 2.68}, "S4": {"Vzz_1e21_V_per_m2": -5.33, "asymmetry": 0.53, "isotope": "33S", "quadrupole_coupling_size_MHz": 8.94, "highest_NQR_line_MHz": 4.67}}}, "structure": {"cell": {"a": 10.852, "b": 7.957, "c": 8.437, "beta": 100.43}, "sites": [["Ag", "4g", 0, 0.315, 0], ["Ag", "4i", 0.2758, 0, 0.0948], ["Ag", "4i", 0.4876, 0, 0.6749], ["Ag", "8j", 0.1449, 0.2072, 0.6821], ["Cu", "4i", 0.0721, 0, 0.2649], ["S", "2a", 0, 0, 0], ["S", "2c", 0, 0, 0.5], ["S", "4i", 0.2927, 0, 0.3884], ["S", "4i", 0.3129, 0, 0.8228]], "relaxed_in": "r²SCAN", "starting_structure": "a calculated one from the Alexandria database"}, "ground_state": {"method": "r²SCAN", "program": "dft", "energy_above_hull_meV_per_atom": 82, "magnetic_order": "none"}, "notes_on_the_results": {"notes": ["By Löwdin's projections, Cu's d orbitals hold 9.79 electrons, and dxy + dx²−y² − (dxz + dyz)/2 − dz² is −0.05, with z along the axis of Vzz. These counts move charge from anions to cations, so they compare only between sites with like neighbours, and to about 0.03 electron. A positive imbalance makes Vzz more positive, but uneven p orbitals, which aren't counted, often outweigh it.", "At Ag1, Ag2, Ag3, Ag4, S1, S2, S3 and S4, a coarser mesh of k-points may change the gradient by up to a quarter, or by 0.04 × 10²¹ V/m² where it is small.", "Where the asymmetry is near 1, Vzz's sign and axis say little."]}, "run_times": {"this_property": ["r²SCAN single point with electric field gradients, 2 runs (18 atoms): 29 s (288 k-points) and 36 s (576 k-points) on 16 vCPUs.", "r²SCAN single point (18 atoms, 288 k-points): 36 s on 16 vCPUs (AMD EPYC).", "Together these used 27 vCPU-minutes."]}}